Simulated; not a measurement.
{"formula": "Mg2SnBi", "space_group": "Cmcm", "property": "one free layer's structure and bands, and the energy to peel it off the crystal", "method": {"name": "r²SCAN+rVV10", "program": "dft", "known_error": "In our tests its exfoliation energies lay within the wide scatter of measurements for three crystals and 35% under the one measurement for a fourth, and of gapless layers only graphene has been compared, whose work function it put 0.3 eV too low."}, "notes": ["The layer's values leave out spin–orbit coupling.", "The layer was relaxed with about 14 Å of vacuum between its images, keeping its symmetry, and wasn't tested for distortions or unstable vibrations. Its cell is converged to about 0.3% by its stress, with any steps made between relaxations in fixed cells.", "The space group and the ground state are the bulk crystal's, as are the sizes of the errors in the later notes, though their warnings about the method hold for the layer too."], "caution": "Some of these results are doubtful; see the notes after them.", "structure": {"free_layer": {"layer_group_in_its_standard_setting": "pmmn", "cell": {"a": 3.205, "b": 4.503, "gamma": 90.0}, "columns": ["element", "x", "y", "height_Å"], "atoms": [["Mg", 0.25, 0.25, -4.603], ["Mg", 0.25, 0.75, -0.944], ["Mg", 0.75, 0.25, 0.944], ["Mg", 0.75, 0.75, 4.603], ["Sn", 0.75, 0.25, -2.055], ["Sn", 0.25, 0.75, 2.055], ["Bi", 0.75, 0.75, -5.984], ["Bi", 0.25, 0.25, 5.984]], "relaxed_in": "r²SCAN+rVV10"}, "bulk_crystal": {"cell": {"a": 3.229, "b": 29.325, "c": 4.557}, "sites": [["Mg", "4c", 0, 0.0942, 0.25], ["Mg", "4c", 0, 0.7825, 0.25], ["Sn", "4c", 0, 0.6805, 0.25], ["Bi", "4c", 0, 0.4549, 0.25]], "relaxed_in": "r²SCAN+rVV10", "starting_structure": "a calculated one from the Alexandria database"}}, "values": {"exfoliation_energy_meV_per_Å2": 44.1, "exfoliation_energy_meV_per_atom": 81, "layer_band_gap_eV": 0.0, "layer_states_at_fermi_level_per_eV_per_atom": 0.35, "layer_work_function_eV": 4.58, "layer_magnetic_order": "none", "layer_thickness_between_outermost_nuclei_Å": 11.97, "layer_strain_when_freed_percent": {"least": -1.2, "greatest": -0.8}, "layer_spacing_in_the_crystal_Å": 14.66, "shortest_contact_between_layers_Å": 3.49}, "ground_state": {"method": "r²SCAN+rVV10", "program": "dft", "energy_above_hull_meV_per_atom": 133, "magnetic_order": "none"}, "notes_on_the_results": {"notes": ["The shortest contact between the crystal's layers is Bi–Bi, which may be partly a chemical bond, unlike those in the van der Waals crystals of our tests.", "The remaining notes are on the crystal's structure and ground state.", "The crystal's relaxation began in space group P2_1/m with 8 atoms in the primitive cell, and ended within 0.03 Å of the higher symmetry of space group Cmcm."]}, "run_times": {"this_property": ["r²SCAN+rVV10 single point, 7 runs (8 atoms): from 10 s (204 k-points, cell with vacuum) to 70 s (1,020 k-points) on 16 vCPUs (Intel Xeon), summing to 3.8 min.", "r²SCAN+rVV10 single point (8 atoms, 204 k-points, cell with vacuum): 24 s on 4 vCPUs (Intel Xeon).", "r²SCAN+rVV10 relaxation in a fixed cell, 4 runs (8 atoms, 204 k-points, cell with vacuum): from 11 s (3 steps) to 44 s (4 steps) on 16 vCPUs (Intel Xeon), summing to 88 s.", "r²SCAN+rVV10 single point with band energies (8 atoms, 204 k-points, bands at 147 k-points, cell with vacuum): 14 s on 16 vCPUs (Intel Xeon).", "Together these used 90 vCPU-minutes."]}}